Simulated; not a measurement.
{"formula": "In4SbAs3", "space_group": "P-43m", "property": "optical response and colour of a metal", "method": {"name": "r²SCAN+rVV10", "program": "dft", "known_error": "In our tests on 21 metals, its reflectance near 633 nm missed the measured one by 4 percentage points in the median, but by 19 to 28 in copper, TiN and AuAl₂, and in an earlier test by 38 in VN."}, "notes": ["The spectrum is that of independent particles, without local fields or spin–orbit coupling. The free electrons' damping isn't calculated, but taken as 0.1 eV. The transitions between bands are smeared by 0.1 eV, and their lifetimes, which would smooth peaks and dips, are left out.", "A reflectance is a flat surface's at normal incidence, and the colour is that of its mirror reflection in daylight. They and ε are means over polarisations. The film is free-standing and has that mean ε, and the sunlight is AM1.5G. The sphere is far smaller than the wavelength, and a value for a range is a mean over photon energy. The dip is the lowest clear local minimum from 390 to 750 nm, and its place is only rough."], "caution": "Some of these results are doubtful; see the notes after them.", "structure": {"cell": {"a": 6.195}, "sites": [["In", "4e", 0.2582, 0.2582, 0.2582], ["Sb", "1a", 0, 0, 0], ["As", "3c", 0, 0.5, 0.5]], "relaxed_in": "r²SCAN+rVV10", "starting_structure": "an ordered model of a disordered alloy, made by putting other elements into a structure from the Materials Project or the Crystallography Open Database and relaxing it with the learned potential PET-OMat"}, "values": {"unscreened_plasma_energy_of_free_electrons_eV": null, "lowest_plasmon_eV": null, "interband_onset_eV": null, "reflectance_percent": {"450 nm": 36, "550 nm": 38, "633 nm": 41, "650 nm": 41}, "permittivity_at_633_nm": {"ε1": 15, "ε2": 11}, "dip_in_reflectance": {"wavelength_nm": 430, "reflectance_percent": 36}, "interband_ε2": {"0.5 eV": 2.8, "0.75 eV": 2.7, "1 eV": 2.8, "1.25 eV": 3.0, "1.5 eV": 3.5, "2 eV": 11, "3 eV": 9.5, "5 eV": 9.2}, "colour_CIELAB": {"L*": 68, "a*": 1, "b*": 2, "C*": 3}, "sunlight_absorbed_by_an_opaque_piece_percent": 63, "daylight_through_a_10_nm_film_percent": 36, "absorption_of_a_small_sphere_in_water_um2_per_um3": {"400 to 700 nm": 8.1, "700 to 1350 nm": 1.4}, "mean_interband_ε2_from_800_to_2500_nm": 2.9}, "ground_state": {"method": "r²SCAN+rVV10", "program": "dft", "energy_above_hull_meV_per_atom": 18, "magnetic_order": "none"}, "notes_on_the_results": {"notes": ["In this method it is a semimetal, whose few free carriers depend on how the Fermi level is smeared. Their plasma energy comes out about 0.2 eV, which is too rough to count as a value, and the plasmon gets none either.", "Up to 8 eV, the mean ε₂ of the transitions between bands has a local peak of 25 at 4.2 eV. It is already over 1 at 0.3 eV, the lowest energy that is looked at, so no onset is given.", "The absorption of a small sphere of it in water has no strong, clear peak between 0.5 and 5 eV, but rises to 59 μm² per μm³ by 5 eV. The sphere's plasmon needs ε₁ near −3.5 and a small ε₂.", "The remaining notes are on the crystal's structure and ground state.", "The ground state's bands, in r²SCAN+rVV10, touch or overlap only slightly, and that functional can close a real gap."]}, "run_times": {"this_property": ["r²SCAN+rVV10 single point with independent-particle optics (8 atoms, 256 k-points, 65 empty bands): 7.2 min on 4 vCPUs (AMD EPYC)."]}}